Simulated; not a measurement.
{"formula": "RbKAsH", "space_group": "Cm", "property": "effective masses", "method": {"name": "r²SCAN+rVV10 without spin–orbit coupling or phonons, as the bare bands' conductivity masses, averaged over each edge's carriers at 300 K", "program": "The DFT code and BoltzTraP2 26.3.1", "known_error": "We have no test on bands as narrow as its holes', whose masses depend strongly on the functional, and whose real carriers often hop as small polarons, while in our tests the electrons' masses of 12 semiconductors were 8% off HSE06's."}, "notes": ["A carrier's mass is the harmonic mean over directions.", "The distance to the next band is the least at one k-point, among the states within 0.1 eV of the edge.", "Coordinates of k are in the reciprocal axes of the conventional cell.", "The remaining notes are on the crystal's structure and ground state.", "The gap in r²SCAN+rVV10 is typically 20 to 30% too narrow, by our tests."], "structure": {"cell": {"a": 9.987, "b": 5.88, "c": 5.321, "beta": 120.73}, "sites": [["Rb", "2a", 0, 0, 0], ["K", "2a", 0.4552, 0, 0.4541], ["As", "2a", 0.7351, 0, 0.2669], ["H", "2a", 0.711, 0, 0.9582]], "relaxed_in": "r²SCAN+rVV10", "starting_structure": "a calculated one from the Alexandria database"}, "values": {"electron_mass_mₑ": 0.31, "electron_masses_by_direction_mₑ": {"at 10° from the normal to the bc plane": 0.26, "along b": 0.27, "at 10° from c": 0.44}, "electron_density_of_states_mass_mₑ": 0.31, "effective_density_of_conduction_states_at_300_K_per_cm3": 4.2e+18, "conduction_bottom_at": "Γ", "distance_to_the_next_conduction_band_eV": 1.94, "hole_mass_mₑ": 3.4, "hole_masses_by_direction_mₑ": {"along b": 1.8, "at 4° from a": 4.7, "at 4° from the normal to the ab plane": 9.1}, "hole_density_of_states_mass_mₑ": 14, "effective_density_of_valence_states_at_300_K_per_cm3": 1.3e+21, "valence_top_at": "near k = (0.67, 0, −0.67)", "distance_to_the_next_valence_band_eV": 0.06}, "ground_state": {"method": "r²SCAN+rVV10", "program": "dft", "energy_above_hull_meV_per_atom": 27, "magnetic_order": "none"}, "run_times": {"this_property": ["r²SCAN+rVV10 single point with band energies, 3 runs (4 atoms, 72 k-points): from 10 s (bands at 1 k-point) to 27 s (bands at 268 k-points) on 4 vCPUs (Intel Xeon), summing to 56 s.", "r²SCAN+rVV10 single point with band energies, 3 runs (4 atoms, 72 k-points): from 8 s (bands at 320 k-points) to 11 s (bands at 310 k-points) on 16 vCPUs (Intel Xeon), summing to 28 s.", "BoltzTraP2, band interpolation and Boltzmann transport (4 atoms, 3 bands, 654 irreducible k-points): 8 s on 4 vCPUs (AMD EPYC).", "Together these used 12 vCPU-minutes."]}}